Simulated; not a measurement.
{"material": "amorphous SiO₂/largely crystalline HfO₂ with an oxide layer of 75% Ba and 25% Po", "family": "dipole layers between amorphous silica and largely crystalline hafnia", "design": {"dopant": "Ba", "codopant": "Po", "share": 25}, "added_cations_1e14_per_cm2": {"Ba": 5.44, "Po": 1.81}, "method": "Learned potentials made this structure. NEP89 quenched the two films, and PET-MAD relaxed them, and then, with every mass set to 25 u, melted the middle of the stack at 5000 K, held it at 3200 K for 4.5 ps, cooled it to 1400 K in 9 ps and then to 100 K, and relaxed it. r²SCAN at 500 eV (PAW, Γ point, dipole correction) then relaxed it for up to 12 steps, towards 0.12 eV/Å. Atoms tagged 0 stayed where the potentials put them, and those tagged 2 moved as one body. The undoped stacks' and crystalline oxides' values were calculated beforehand in the DFT code, with the same PAW files. A threshold shift is the vacuum step of a blank, which is the same stack with a layer of HfO₂, less this stack's.", "check_against_measurements": "This method missed its check: for six elements, differences between mean shifts were 0.32 V off, where 0.25 was allowed and predicting no change gives 0.44. That supports a large change's direction, and not its size. The other quantities are unchecked. No measured shift was compared for Ba. No measured shift was compared for Po.", "limits": "There is no silicon channel, gate metal or fixed charge, and the layer was put at the interface by hand. The potentials have no explicit long-range electrostatics. PET-MAD's energies favour large dipoles more than r²SCAN's do, so it probably exaggerates differences between layers. The slab's free faces can set its gap. The melt's height is fixed by an assumed volume for each oxide, which the added thickness mostly repeats.", "note": "This is one small glass. Its step scatters from glass to glass by 0.6 to 1.2 V, depending on the layer, so only the mean of many is a prediction. A state's shares are as the DFT code divides it among the atoms, and another division would give other shares.", "zero_of_the_shifts": "The blank only adds HfO₂ to HfO₂, which should shift nothing, yet its vacuum step lies 0.26 ± 0.05 V from that of the stack with no layer, for an unknown cause. So the zero of these shifts is unsure by about that much, and those from the blank were mostly more negative than the measured ones.", "threshold_shift_of_all_cells_V": {"mean": -1.208, "standard_error": 0.083, "cells": 128, "mean_from_the_stack_with_no_layer": -0.944}, "r2SCAN": {"vacuum_step_hafnia_less_silica_eV": -0.087, "slab_gap_eV": 3.301, "highest_filled_state_shares": {"O": 0.94, "Si": 0.0, "Hf": 0.04, "Ba": 0.02, "Po": 0.0}, "lowest_empty_state_shares": {"O": 0.5, "Si": 0.0, "Hf": 0.17, "Ba": 0.0, "Po": 0.33}, "threshold_shift_V": -1.433, "largest_force_left_eV_per_angstrom": 0.086, "dopants": {"Ba": {"effective_coordination_number": 5.22, "oxygen_bond_angstrom": 2.691, "share_of_its_oxygens_on_Si": 0.65, "share_of_its_oxygens_on_Hf": 0.3}, "Po": {"effective_coordination_number": 3.26, "oxygen_bond_angstrom": 2.039, "share_of_its_oxygens_on_Si": 0.0, "share_of_its_oxygens_on_Hf": 0.71}}, "Si_O_Si_bridges": 43, "oxygens_on_one_Si": 10, "O_O_bonds": 0}, "structure_from_the_learned_potentials": {"cell_angstrom": [10.5, 10.5, 30.0], "elements": "O Si O Si O O O Si O O Si Si O O Si Si O Si O Si O O O O O O Si O O Si Si O Si O O O O O O O O O Si O Si Si Si Si O O O O O O O O Si Si O O O O Si Si O O Si O O O O Si O O Hf O Hf O O O O O O O Hf Hf O Hf O O O O O O O O O O O Hf O Hf O O O Hf Hf O Hf O Hf O O O O Hf O O O O O Hf Hf Hf O Hf O Hf O O O O O Hf Hf O Hf Hf Hf O Hf O Hf O O O Ba Ba O Ba Po O Ba Po O Ba O Ba O O O O", "tags": "100110101110011100010110001110011100100000011001011110001000101100111110121121111111111222122111222222212111222122212121222111112221211222211122111111111111111111", "positions_angstrom": [[6.414, 2.109, 15.116], [8.084, 5.656, 6.722], [2.458, 1.23, 7.918], [0.789, 1.509, 12.213], [3.964, 6.038, 10.064], [4.621, 7.228, 5.627], [2.596, 3.016, 9.932], [8.967, 0.831, 7.306], [5.459, 8.114, 10.551], [7.446, 9.486, 10.924], [3.045, 3.354, 11.439], [7.81, 8.662, 6.923], [7.625, 8.585, 8.556], [8.346, 6.949, 10.567], [2.971, 6.306, 11.371], [6.432, 9.016, 9.683], [8.011, 5.58, 8.35], [2.859, 3.557, 5.889], [8.404, 7.239, 6.395], [8.998, 6.358, 13.711], [5.014, 1.647, 7.364], [8.634, 7.816, 12.835], [10.082, 2.646, 12.049], [6.356, 9.006, 6.291], [0.539, 3.223, 8.086], [4.599, 8.04, 8.09], [6.067, 2.472, 11.482], [9.237, 4.43, 10.251], [5.109, 8.56, 16.88], [5.016, 5.669, 6.041], [3.93, 6.607, 8.516], [5.947, 10.032, 14.543], [1.224, 7.4, 9.309], [2.505, 4.817, 11.84], [9.648, 1.973, 6.357], [4.716, 5.544, 7.618], [0.912, 0.75, 10.73], [10.43, 6.488, 9.074], [6.643, 5.344, 5.957], [5.637, 10.237, 8.88], [2.336, 6.854, 8.274], [2.965, 3.714, 7.5], [6.07, 1.26, 8.511], [7.401, 3.38, 11.809], [4.787, 9.724, 15.77], [10.417, 3.417, 6.567], [4.815, 8.59, 6.561], [8.589, 8.408, 11.326], [9.85, 0.458, 8.6], [9.896, 9.247, 10.964], [8.279, 0.787, 13.835], [2.299, 2.246, 12.347], [1.718, 7.182, 10.844], [3.967, 4.629, 5.294], [7.546, 1.38, 7.864], [0.984, 8.976, 9.166], [6.725, 0.921, 14.052], [3.644, 0.997, 6.776], [3.87, 9.921, 6.346], [9.304, 4.615, 6.337], [4.688, 3.378, 11.669], [1.226, 3.705, 5.585], [9.028, 5.873, 9.554], [9.018, 3.812, 11.726], [8.76, 9.914, 6.518], [3.258, 1.998, 5.529], [0.108, 10.17, 9.817], [3.54, 9.287, 14.854], [6.056, 2.082, 9.914], [10.314, 6.691, 14.514], [5.068, 3.33, 17.356], [2.073, 2.758, 8.452], [1.12, 8.729, 16.616], [3.207, 9.072, 22.884], [8.287, 3.596, 19.212], [8.398, 7.606, 21.157], [1.455, 7.958, 23.17], [1.519, 7.654, 21.072], [1.784, 3.523, 17.03], [3.397, 7.686, 18.934], [3.234, 2.279, 19.1], [8.391, 2.457, 20.994], [1.439, 0.064, 20.537], [6.588, 4.894, 19.094], [3.142, 1.082, 20.677], [3.185, 6.404, 20.474], [10.248, 0.041, 18.517], [10.205, 0.045, 24.273], [8.454, 4.142, 24.699], [4.953, 4.142, 24.706], [3.307, 4.874, 19.029], [8.457, 1.336, 24.648], [1.457, 9.396, 24.697], [5.037, 7.724, 20.947], [6.797, 7.711, 19.017], [1.161, 5.327, 20.098], [10.204, 9.072, 22.884], [8.454, 9.394, 24.699], [4.954, 6.585, 24.649], [3.206, 5.292, 24.275], [10.202, 1.295, 22.688], [3.207, 0.041, 24.276], [1.452, 6.586, 24.642], [5.941, 1.259, 12.551], [1.451, 1.338, 24.645], [10.18, 1.143, 20.431], [10.195, 6.691, 20.604], [10.208, 2.759, 19.059], [6.705, 0.043, 24.275], [3.207, 3.822, 22.884], [8.453, 2.707, 23.173], [4.757, 0.614, 16.638], [6.701, 3.823, 22.885], [3.207, 1.295, 22.693], [4.955, 9.393, 24.702], [1.635, 3.611, 19.136], [6.7, 6.546, 22.693], [3.902, 4.866, 15.246], [6.702, 9.074, 22.883], [1.482, 2.565, 21.013], [10.204, 6.544, 22.689], [8.454, 7.958, 23.173], [6.703, 5.291, 24.277], [8.379, 9.455, 18.252], [4.944, 2.396, 21.094], [6.556, 1.608, 17.15], [8.318, 8.273, 16.785], [5.116, 8.778, 19.033], [1.458, 4.144, 24.699], [3.206, 6.546, 22.691], [4.958, 1.336, 24.651], [8.212, 0.535, 16.858], [8.456, 6.583, 24.643], [4.913, 3.744, 19.502], [6.756, 6.392, 20.569], [10.206, 3.82, 22.884], [4.955, 7.955, 23.174], [1.456, 2.706, 23.171], [10.206, 5.292, 24.272], [8.464, 10.478, 20.401], [6.672, 0.891, 20.58], [4.743, 10.357, 20.375], [4.954, 2.705, 23.176], [6.703, 1.297, 22.691], [8.781, 5.311, 20.119], [3.663, 7.04, 12.6], [3.916, 9.676, 12.424], [6.717, 6.242, 16.7], [0.655, 0.635, 13.502], [2.354, 6.937, 15.24], [3.565, 3.085, 16.017], [6.588, 2.304, 19.16], [9.695, 9.344, 14.898], [1.235, 9.06, 18.558], [10.056, 7.964, 19.011], [9.575, 2.419, 15.503], [4.922, 5.231, 20.906], [6.056, 6.081, 12.207], [6.523, 10.341, 18.649], [7.567, 6.046, 14.346], [7.999, 3.302, 17.25], [9.25, 5.044, 12.728]]}, "structure_after_r2SCAN": {"cell_angstrom": [10.5, 10.5, 30.0], "elements": "O Si O Si O O O Si O O Si Si O O Si Si O Si O Si O O O O O O Si O O Si Si O Si O O O O O O O O O Si O Si Si Si Si O O O O O O O O Si Si O O O O Si Si O O Si O O O O Si O O Hf O Hf O O O O O O O Hf Hf O Hf O O O O O O O O O O O Hf O Hf O O O Hf Hf O Hf O Hf O O O O Hf O O O O O Hf Hf Hf O Hf O Hf O O O O O Hf Hf O Hf Hf Hf O Hf O Hf O O O Ba Ba O Ba Po O Ba Po O Ba O Ba O O O O", "tags": "100110101110011100010110001110011100100000011001011110001000101100111110121121111111111222122111222222212111222122212121222111112221211222211122111111111111111111", "positions_angstrom": [[6.158, 2.264, 14.912], [8.084, 5.656, 6.722], [2.458, 1.23, 7.918], [0.729, 1.544, 12.213], [3.951, 6.04, 10.058], [4.621, 7.228, 5.627], [2.585, 3.002, 9.93], [8.967, 0.831, 7.306], [5.471, 8.097, 10.512], [7.436, 9.514, 10.909], [2.993, 3.388, 11.439], [7.81, 8.662, 6.923], [7.625, 8.585, 8.556], [8.329, 6.973, 10.541], [2.963, 6.324, 11.375], [6.44, 9.021, 9.675], [8.011, 5.58, 8.35], [2.859, 3.557, 5.889], [8.404, 7.239, 6.395], [8.925, 6.384, 13.731], [5.014, 1.647, 7.364], [8.563, 7.82, 12.816], [10.034, 2.671, 11.988], [6.356, 9.006, 6.291], [0.539, 3.223, 8.086], [4.599, 8.04, 8.09], [6.006, 2.531, 11.422], [9.222, 4.462, 10.264], [4.69, 8.748, 16.685], [5.016, 5.669, 6.041], [3.93, 6.607, 8.516], [5.758, 10.153, 14.442], [1.224, 7.4, 9.31], [2.433, 4.847, 11.801], [9.648, 1.973, 6.357], [4.716, 5.544, 7.618], [0.895, 0.752, 10.738], [10.43, 6.488, 9.074], [6.643, 5.344, 5.957], [5.637, 10.237, 8.88], [2.336, 6.854, 8.274], [2.965, 3.714, 7.5], [6.07, 1.26, 8.511], [7.344, 3.421, 11.765], [4.489, 9.925, 15.559], [10.417, 3.417, 6.567], [4.815, 8.59, 6.561], [8.559, 8.418, 11.318], [9.85, 0.458, 8.6], [9.879, 9.239, 10.956], [8.121, 0.919, 13.772], [2.238, 2.287, 12.345], [1.722, 7.216, 10.842], [3.967, 4.629, 5.294], [7.546, 1.38, 7.864], [0.984, 8.976, 9.166], [6.561, 1.025, 13.949], [3.644, 0.997, 6.776], [3.87, 9.921, 6.346], [9.304, 4.615, 6.337], [4.635, 3.439, 11.632], [1.226, 3.705, 5.585], [9.022, 5.89, 9.556], [8.968, 3.84, 11.73], [8.76, 9.914, 6.518], [3.258, 1.998, 5.529], [0.101, 10.168, 9.823], [3.295, 9.493, 14.577], [6.007, 2.158, 9.851], [10.211, 6.761, 14.55], [4.63, 3.526, 17.147], [2.073, 2.758, 8.452], [0.864, 9.116, 16.548], [2.748, 9.316, 22.673], [7.834, 3.844, 19.023], [7.938, 7.861, 20.939], [0.996, 8.201, 22.958], [1.062, 7.908, 20.841], [1.316, 3.707, 16.814], [2.934, 7.919, 18.699], [2.777, 2.533, 18.872], [7.948, 2.704, 20.786], [0.988, 0.335, 20.377], [6.137, 5.137, 18.894], [2.692, 1.355, 20.471], [2.721, 6.641, 20.251], [9.821, 0.273, 18.391], [9.747, 0.288, 24.061], [7.995, 4.386, 24.487], [4.494, 4.385, 24.495], [2.851, 5.121, 18.791], [7.998, 1.58, 24.436], [0.998, 9.64, 24.485], [4.579, 7.976, 20.721], [6.35, 7.947, 18.813], [0.702, 5.589, 19.86], [9.746, 9.316, 22.672], [7.995, 9.638, 24.487], [4.496, 6.828, 24.438], [2.748, 5.536, 24.063], [9.743, 1.538, 22.477], [2.748, 0.285, 24.064], [0.993, 6.83, 24.43], [5.843, 1.271, 12.41], [0.992, 1.581, 24.434], [9.713, 1.395, 20.236], [9.723, 6.93, 20.4], [9.755, 3.003, 18.829], [6.246, 0.286, 24.064], [2.749, 4.066, 22.672], [7.994, 2.95, 22.961], [4.401, 0.828, 16.385], [6.242, 4.067, 22.674], [2.748, 1.539, 22.481], [4.497, 9.637, 24.491], [1.177, 3.861, 18.926], [6.241, 6.79, 22.482], [3.504, 5.037, 15.098], [6.244, 9.317, 22.671], [1.037, 2.84, 20.792], [9.746, 6.788, 22.477], [7.995, 8.201, 22.961], [6.245, 5.535, 24.065], [7.947, 9.662, 18.09], [4.486, 2.643, 20.876], [6.157, 1.852, 16.947], [7.92, 8.496, 16.606], [4.668, 9.013, 18.834], [0.999, 4.388, 24.487], [2.747, 6.789, 22.48], [4.5, 1.58, 24.44], [7.822, 0.772, 16.753], [7.997, 6.827, 24.431], [4.459, 3.988, 19.279], [6.305, 6.637, 20.366], [9.747, 4.064, 22.672], [4.496, 8.199, 22.962], [0.998, 2.95, 22.96], [9.747, 5.536, 24.06], [7.999, 10.73, 20.224], [6.204, 1.131, 20.376], [4.258, 10.608, 20.145], [4.495, 2.949, 22.964], [6.245, 1.541, 22.48], [8.312, 5.557, 19.935], [3.683, 7.062, 12.573], [3.831, 9.704, 12.21], [6.343, 6.444, 16.537], [0.542, 0.693, 13.499], [2.187, 7.243, 15.363], [3.114, 3.284, 15.842], [6.154, 2.549, 18.963], [9.471, 9.474, 14.806], [0.817, 9.316, 18.506], [9.615, 8.189, 18.8], [9.366, 2.569, 15.615], [4.454, 5.478, 20.68], [6.043, 6.092, 12.19], [6.072, 10.564, 18.462], [7.482, 6.075, 14.333], [7.567, 3.565, 17.059], [9.188, 5.054, 12.758]]}, "run_times": ["melt and quench of 2 cells with the learned potential PET-MAD, 64 runs (162 atoms): 1,970 to 12,846 s each on 4 vCPUs (AMD EPYC, Intel Xeon).", "r²SCAN relaxation, 128 runs (162 atoms): 371 to 2,532 s each on 16 vCPUs (AMD EPYC, Intel Xeon).", "HSE06 single point, 4 runs (162 atoms): 584 to 1,464 s each on 16 vCPUs (AMD EPYC, Intel Xeon)."]}